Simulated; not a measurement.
{"formula": "BiScS2", "space_group": "P2/c", "property": "electric field gradients and quadrupole couplings", "method": {"name": "r²SCAN+rVV10", "program": "dft", "known_error": "In our tests on 74 crystals, 83 quadrupole couplings of various elements lay typically 10% from the measured ones, and within 25% four times in five, though small ones can be far off."}, "notes": ["The gradients are for atoms at rest. Vzz is the tensor's principal value of largest size. A coupling is the size of eQVzz/h, for the isotope's tabulated quadrupole moment Q (Stone, IAEA, INDC(NDS)-0833, 2021, and for Bi arXiv:2503.19488). The gradients are calculated with harder PAW data than usual, which can change the gradients at elements other than Bi by about a tenth.", "Spin–orbit coupling is left out, which can move the gradients at and beside Bi. In our tests it moved some heavy elements' by next to nothing, and Bi's in Bi₂Se₃ by over half."], "caution": "Some of these results are doubtful; see the notes after them.", "values": {"sites": {"Bi": {"Vzz_1e21_V_per_m2": 78.8, "asymmetry": 0.01, "Vzz_axis": "towards a neighbouring S", "isotope": "209Bi", "quadrupole_coupling_size_MHz": 804, "highest_NQR_line_MHz": 134}, "Sc": {"Vzz_1e21_V_per_m2": -0.53, "asymmetry": 0.0, "isotope": "45Sc", "quadrupole_coupling_size_MHz": 2.84, "highest_NQR_line_MHz": 0.608}, "S": {"Vzz_1e21_V_per_m2": 5.87, "asymmetry": 0.01, "isotope": "33S", "quadrupole_coupling_size_MHz": 9.86, "highest_NQR_line_MHz": 4.93}}}, "structure": {"cell": {"a": 8.655, "b": 3.657, "c": 6.367, "beta": 104.25}, "sites": [["Bi", "2e", 0, 0.1797, 0.25], ["Sc", "2f", 0.5, 0.7474, 0.25], ["S", "4g", 0.3295, 0.2452, 0.3602]], "relaxed_in": "r²SCAN+rVV10", "starting_structure": "a calculated one from the Alexandria database"}, "ground_state": {"method": "r²SCAN+rVV10", "program": "dft", "energy_above_hull_meV_per_atom": 41, "magnetic_order": "none"}, "notes_on_the_results": {"notes": ["By Löwdin's projections, Bi's p orbital along the axis of Vzz holds 0.64 electrons, and the two across it 1.04 each on average. These counts move charge from anions to cations, so they compare only between sites with like neighbours, and to about 0.03 electron. In our tests such counts followed large changes of a gradient, but not always those of about 10%.", "At Sc and S, a coarser mesh of k-points may change the gradient by up to a quarter, or by 0.04 × 10²¹ V/m² where it is small.", "The remaining notes are on the crystal's structure and ground state.", "The crystal's relaxation began in space group P-1 with 8 atoms in the primitive cell, and ended within 0.03 Å of the higher symmetry of space group P2/c."]}, "run_times": {"this_property": ["r²SCAN+rVV10 single point with electric field gradients, 2 runs (8 atoms, 800 eV cutoff): 51 s (960 k-points) and 1.8 min (1,936 k-points) on 16 vCPUs (AMD EPYC).", "r²SCAN+rVV10 single point (8 atoms, 480 k-points): 17 s on 16 vCPUs (AMD EPYC).", "Together these used 47 vCPU-minutes."]}}